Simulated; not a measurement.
{"formula": "Rb2VSe2S", "space_group": "C2/m", "property": "spin–orbit splittings at the band edges", "method": {"name": "r²SCAN with spin–orbit coupling", "program": "dft", "known_error": "In our tests on 11 semiconductors with no atom heavier than tellurium, r²SCAN's split-off energies were typically 5% under the measured ones (in Carrier and Wei, arXiv:cond-mat/0403409), while its gaps are usually too narrow, and its spin splittings have had only one test against measurement (Sakano et al., arXiv:1205.3005)."}, "notes": ["The bands, and so the gap, were made self-consistent with spin–orbit coupling, with no atom moved.", "The crystal has an inversion, which with time reversal keeps every level twofold, so no band's spins are split.", "Coordinates of k are in the reciprocal axes of the conventional cell."], "caution": "The crystal's structure or ground state is in some doubt; see the notes after the results.", "values": {"r²SCAN_gap_without_the_coupling_eV": 0.86, "r²SCAN_gap_with_the_coupling_eV": 0.86, "valence_top_at": "zone-boundary point k = (0.5, 0.5, −0.5)", "conduction_bottom_at": "Γ", "valence_spin_splitting_meV": 0, "valence_spin_splitting_coefficient_α_eV_Å": 0, "conduction_spin_splitting_meV": 0, "conduction_spin_splitting_coefficient_α_eV_Å": 0}, "structure": {"cell": {"a": 13.626, "b": 7.042, "c": 9.842, "beta": 126.2}, "sites": [["Rb", "4i", 0.0835, 0, 0.3522], ["Rb", "4i", 0.2878, 0, 0.1796], ["V", "4i", 0.3971, 0, 0.839], ["Se", "4i", 0.2057, 0, 0.7724], ["Se", "4i", 0.3974, 0, 0.6082], ["S", "4g", 0, 0.2498, 0]], "relaxed_in": "r²SCAN+rVV10", "starting_structure": "a calculated one from the Open Quantum Materials Database"}, "ground_state": {"method": "r²SCAN+rVV10", "program": "dft", "energy_above_hull_meV_per_atom": 5, "magnetic_order": "none"}, "notes_on_the_results": {"notes": ["Without the coupling, neither edge is a threefold level that lies clear of the other bands, so no split-off energy is given.", "The remaining notes are on the crystal's structure and ground state.", "The crystal's relaxation began in space group P-1 with 12 atoms in the primitive cell, and ended within 0.03 Å of the higher symmetry of space group C2/m.", "At its size, the gap in r²SCAN+rVV10 is typically 20 to 40% too narrow, by our tests, and can be under half the real one."]}, "run_times": {"this_property": ["r²SCAN single point (12 atoms, 36 k-points): 13 s on 4 vCPUs (Intel Xeon).", "r²SCAN single point (12 atoms, 120 k-points): 8 s on 16 vCPUs (AMD EPYC).", "r²SCAN single point with band energies, 3 runs (12 atoms, 80 k-points): from 9 s (bands at 202 k-points) to 14 s (bands at 15 k-points) on 16 vCPUs, summing to 32 s.", "r²SCAN+SOC single point with band energies (12 atoms, 48 k-points, with a search for the band edges over many further k-points): 15 s on 16 vCPUs (AMD EPYC).", "Together these used 16 vCPU-minutes."]}}